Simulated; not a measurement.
{"formula": "HfRh3Al2", "space_group": "P4/mmm", "property": "optical response and colour of a metal", "method": {"name": "r²SCAN", "program": "dft", "known_error": "In our tests on 21 metals, its reflectance near 633 nm missed the measured one by 4 percentage points in the median, but by 19 to 28 in copper, TiN and AuAl₂, and in an earlier test by 38 in VN."}, "notes": ["The spectrum is that of independent particles, without local fields or spin–orbit coupling. The free electrons' damping isn't calculated, but taken as 0.1 eV. The transitions between bands are smeared by 0.1 eV, and their lifetimes, which would smooth peaks and dips, are left out.", "A reflectance is a flat surface's at normal incidence, and the colour is that of its mirror reflection in daylight. They and ε are means over polarisations. The film is free-standing and has that mean ε, and the sunlight is AM1.5G. The sphere is far smaller than the wavelength, and a value for a range is a mean over photon energy.", "The lowest plasmon is taken as the first energy at which ε₁ rises through zero with an ε₂ under 2, or under 5 if that zero is sharp. The strongest peak of energy loss can lie far higher. Over 8 eV ε₁ often grazes zero, so the plasmon can be many eV wide, and another zero could have counted. Its energy hasn't been tested against measurement."], "values": {"unscreened_plasma_energy_of_free_electrons_eV": 5.08, "least_unscreened_plasma_energy_over_polarisations_eV": 4.68, "polarisation_of_plasmon_and_onset": "along c", "lowest_plasmon_eV": 15.76, "interband_onset_eV": null, "reflectance_percent": {"450 nm": 44, "550 nm": 55, "633 nm": 55, "650 nm": 55}, "permittivity_at_633_nm": {"ε1": -0.29, "ε2": 21}, "interband_ε2": {"0.5 eV": 22, "0.75 eV": 21, "1 eV": 22, "1.25 eV": 22, "1.5 eV": 23, "2 eV": 20, "3 eV": 12, "5 eV": 8.0}, "plasmonic_quality_−ε1/ε2_at_633_nm": 0.01, "colour_CIELAB": {"L*": 78, "a*": -2, "b*": 10, "C*": 10}, "sunlight_absorbed_by_an_opaque_piece_percent": 44, "daylight_through_a_10_nm_film_percent": 27, "width_of_hyperbolic_range_eV": 0.0, "absorption_of_a_small_sphere_in_water_um2_per_um3": {"400 to 700 nm": 17, "700 to 1350 nm": 5.7}, "mean_interband_ε2_from_800_to_2500_nm": 22}, "structure": {"cell": {"a": 2.973, "c": 9.846}, "sites": [["Hf", "1a", 0, 0, 0], ["Rh", "1d", 0.5, 0.5, 0.5], ["Rh", "2h", 0.5, 0.5, 0.1927], ["Al", "2g", 0, 0, 0.3446]], "relaxed_in": "r²SCAN", "starting_structure": "a calculated one from the Alexandria database"}, "ground_state": {"method": "r²SCAN", "program": "dft", "energy_above_hull_meV_per_atom": 55, "magnetic_order": "none"}, "notes_on_the_results": {"notes": ["The free electrons' plasma energy is 5.08 eV (4.7 across c and 5.8 along c). The plasmon is given for light polarised along c, where the crystal conducts best. That polarisation's ε₁ first rises through zero at 2.77 eV, but with an ε₂ of 7.1 that is too damped to count as a plasmon. The lowest zero that is sharp, or has little loss, is the plasmon at 15.76 eV.", "Up to 8 eV, the mean ε₂ of the transitions between bands has a local peak of 9.2 at 6.4 eV. For light polarised along c, the ε₂ of the transitions between bands is already over 1 at 0.3 eV, the lowest energy that is looked at, so no onset is given. A clear window, in which it stays under 1 just above the plasmon, is looked for only where the plasmon lies under 5 eV.", "At 633 nm, by axis, ε is 2.7 + 20i across c and −6.3 + 22i along c. Depending on the polarisation, it reflects 52% across c and 61% along c, a contrast of 9 points.", "The absorption of a small sphere of it in water has no strong, clear peak between 0.5 and 5 eV, but rises to 46 μm² per μm³ by 5 eV. The sphere's plasmon needs ε₁ near −3.5 and a small ε₂.", "From 0.97 eV to 2.76 eV, ε₁ is negative for one polarisation and positive for another, and that is the widest of several such stretches. But to count as hyperbolic it has to be larger in size than ε₂ in both, and no such range is 0.05 eV wide. Within that stretch it comes nearest at 1.18 eV, where ε is 5.3 + 23i across c and −9.5 + 21i along c."]}, "run_times": {"this_property": ["r²SCAN single point with independent-particle optics (6 atoms, 726 k-points, 363-point k-mesh for the optics, 91 bands, k·p interpolation between the k-points): 67 s on 4 vCPUs (AMD EPYC)."]}}